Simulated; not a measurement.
{"formula": "Na3Fe2Se4", "space_group": "Pnma", "property": "altermagnetism and spin splitting", "method": {"name": "r²SCAN", "program": "dft", "known_error": "Its classing of a given order agreed with a second analysis for all 137 antiferromagnets in our tests, and r²SCAN overstated the largest splitting by 40% in the one metal that we set against photoemission (Yang et al., arXiv:2405.12575)."}, "notes": ["These values belong to the calculated collinear order, which may well not be the real one, and another order would have others.", "The remaining notes are on the crystal's structure and ground state.", "r²SCAN can choose the wrong magnetic order, or give one to a crystal that really has none."], "caution": "The crystal's structure or ground state is in some doubt; see the notes after the results.", "structure": {"cell": {"a": 6.939, "b": 10.908, "c": 11.189}, "sites": [["Na", "4c", 0.073, 0.25, 0.2402], ["Na", "8d", 0.037, 0.0851, 0.8547], ["Fe", "8d", 0.0437, 0.1188, 0.5298], ["Se", "4c", 0.3029, 0.25, 0.462], ["Se", "4c", 0.3685, 0.25, 0.8363], ["Se", "8d", 0.1731, 0.5572, 0.6319]], "relaxed_in": "r²SCAN", "starting_structure": "a measured one from the Crystallography Open Database"}, "values": {"is_altermagnet": true, "largest_spin_moment_within_a_sphere_μB": 3.42, "wave_type": "d", "mean_splitting_in_the_top_1_eV_of_filled_states_eV": 0.017, "mean_splitting_in_the_bottom_1_eV_of_empty_states_eV": 0.007, "largest_splitting_in_those_filled_states_eV": 0.155, "is_clearly_below_other_sorts_of_order": false, "best_other_order_less_best_altermagnet_meV_per_magnetic_atom": null}, "ground_state": {"method": "r²SCAN", "program": "dft", "energy_above_hull_meV_per_atom": 0, "magnetic_order": "antiferromagnetic"}, "notes_on_the_results": {"notes": ["In the calculated order, spins are parallel out to 2.74 Å, and opposed in all of the Fe–Fe pairs at 2.86 Å. The real crystal's pattern can be another.", "It is an altermagnet, of d-wave type. No translation or inversion takes one spin's atoms to the other's, but a twofold screw rotation does. So the two spins' bands are split, with a sign that changes across two surfaces through Γ. Of the orders that were searched, the best that isn't an altermagnet came out no higher than it. That compares the best order of each sort on the structure and k-points of the search's rougher runs, and so leaves out what each gains by relaxing. An order that alternates from cell to cell is no altermagnet. For each of the 7 distinct ways to double the cell, the one that is most like this order was also run, with no atom moved from this order's own relaxed structure. The lowest of those, which alternates across the (001) planes, lies 3 meV per Fe higher.", "The splittings leave out spin–orbit coupling, and are between each band and the same band of the other spin at its k-point. A mean splitting is over a mesh of 251 k-points that is skewed to keep off the planes where symmetry allows no splitting. The largest splitting found in the top 1 eV of the filled states is 0.15 eV, between −0.91 and −0.75 eV from the valence top, at a point near k = (0.35, 0.26, 0). Bands are paired in order of energy, which understates a splitting where they cross. Here k is in the reciprocal axes of the conventional cell.", "The remaining notes are on the crystal's structure and ground state.", "Against the structure on which the magnetic orders were first compared, the lowest one's relaxation strains the crystal by up to 1.5% and shifts atoms by up to 0.15 Å.", "Without a U, the gap in r²SCAN of a compound with moments on an open d shell can be several times too narrow."]}, "run_times": {"this_property": ["r²SCAN single point with band energies (36 atoms, 54 k-points, bands at 125 k-points, spin-polarised): 5.0 min on 16 vCPUs (Intel Xeon).", "r²SCAN single point, 8 runs (spin-polarised): from 36 s (36 atoms, 32 k-points) to 9.1 min (72 atoms, 16 k-points) on 16 vCPUs, summing to 32 min.", "Together these used 9.9 vCPU-hours."]}}